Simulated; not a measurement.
{"formula": "Li6MgBr2Cl6", "space_group": "Fm-3m", "property": "relaxed structure and formation energy", "method": {"name": "r²SCAN", "program": "dft", "known_error": "On oxides and halides in our tests, it missed measured formation enthalpies by 0.07 eV per atom and volumes by 1% on average. Its competing phases and elements may have used any of our builds. Put on one zero, their energies agreed within 0.13 meV per atom in nine of ten, but about one magnetic run in fifty ended in another state."}, "notes": ["A learned potential took the relaxation's first steps, and DFT finished it. No distortion of lower symmetry was looked for, except any that an order of spins or orbitals brings, so the crystal may be unstable against one.", "The hull is built from a list of measured and predicted phases of these elements, in the same method. Most of those were relaxed by a learned potential and then loosely by DFT, which in a few left the potential's cell as it was.", "The formation energy is relative to bcc Li, hcp Mg, solid Br₂ and Cl₂ molecules.", "Our list of phases has no other structure of this formula, so none was compared.", "The gap of a halide in r²SCAN is typically 25 to 35% too narrow, by our tests."], "structure": {"cell": {"a": 10.496}, "sites": [["Li", "24d", 0, 0.25, 0.25], ["Mg", "4a", 0, 0, 0], ["Br", "8c", 0.25, 0.25, 0.25], ["Cl", "24e", 0.2387, 0, 0]], "relaxed_in": "r²SCAN", "before_relaxation": {"source": "a calculated one, made by putting other elements into a structure from the Materials Project or the Crystallography Open Database and relaxing it with the learned potential PET-OMat", "space_group": "Fm-3m", "cell": {"a": 10.571}, "sites": [["Li", "24d", 0, 0.25, 0.25], ["Mg", "4a", 0, 0, 0], ["Br", "8c", 0.25, 0.25, 0.25], ["Cl", "24e", 0.2383, 0, 0]]}}, "values": {"formation_energy_eV_per_atom": -1.992, "energy_above_hull_meV_per_atom": 12, "cohesive_energy_eV_per_atom": 3.43, "band_gap_eV": 6.59, "gap_is_direct": true, "least_direct_gap_eV": 6.59, "density_g_per_cm3": 2.52, "volume_Å3_per_atom": 19.27, "magnetic_order": "none", "dimensions_of_bonding": 3, "is_polar": false, "nearest_neighbours_Å": {"Mg–Cl": 2.51, "Li–Br": 2.62}, "neighbours": {"Li": "2 Br at 2.62 Å and 4 Cl at 2.63 Å [LiBr₂Cl₄ octahedron, angles 85 to 95°]", "Mg": "6 Cl at 2.51 Å [MgCl₆ octahedron]", "Br": "6 Li at 2.62 Å", "Cl": "1 Mg at 2.51 Å and 4 Li at 2.63 Å"}, "shortest_distances_of_other_pairs_Å": {"Li–Li": 3.71, "Li–Mg": 3.71}, "lowest_mixture_of_other_formulas": [{"formula": "Li2MgCl4", "space_group": "Imma", "share_of_atoms": 0.467, "formation_energy_eV_per_atom": -2.116, "structure_is_from": "the Materials Project"}, {"formula": "LiBr", "space_group": "P6_3mc", "share_of_atoms": 0.267, "formation_energy_eV_per_atom": -1.743, "structure_is_from": "the Materials Project"}, {"formula": "LiCl", "space_group": "Fm-3m", "share_of_atoms": 0.267, "formation_energy_eV_per_atom": -2.071, "structure_is_from": "the Materials Project"}], "energy_above_that_mixture_meV_per_atom": 12}, "notes_on_the_results": {"notes": ["Through its 2 Br and 4 Cl, Li shares edges with 8 Li and 2 Mg, and corners with 6 Li (Li–Br/Cl–Li 175 to 180°). Through its 6 Cl, Mg shares edges with 12 Li.", "The LiBr in the mixture lies 7 meV per atom below its usual form, which is in space group Fm-3m (COD 9008664).", "No moments survive from a start with parallel spins.", "The band gap is direct, at Γ. The valence bands are as high at a point near k = (0.33, 0.33, 0), to within 0.01 eV. Here k is in the reciprocal axes of the conventional cell."]}, "run_times": {"relaxation_and_ground_state": ["The learned potential PET-MAD, first guess at the structure, which DFT may not use (15 atoms): 15 s on 4 vCPUs (Intel Xeon).", "r²SCAN single point, 2 runs (15 atoms): 6 s (5×5×5 k-mesh) and 8 s (3×3×3 k-mesh, spin-polarised) on 4 vCPUs (Intel Xeon).", "r²SCAN relaxation (15 atoms, 3×3×3 k-mesh, 4 steps): 9 s on 4 vCPUs (Intel Xeon).", "r²SCAN single point with band energies, 2 runs (15 atoms, 3×3×3 k-mesh): 6 s (bands at 9 k-points) and 9 s (bands at 21 k-points) on 4 vCPUs (Intel Xeon).", "Together these used 3.5 vCPU-minutes."]}}